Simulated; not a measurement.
{"formula": "SrAgCrSe3", "space_group": "P2_1/m", "property": "relaxed structure and formation energy", "method": {"name": "r²SCAN", "program": "dft", "known_error": "On compounds other than oxides and halides in our tests, it missed measured formation enthalpies by 0.06 eV per atom and volumes by 1.6% on average. Its competing phases and elements may have used any of our builds. Put on one zero, their energies agreed within 0.13 meV per atom in nine of ten, but about one magnetic run in fifty ended in another state."}, "notes": ["A learned potential took the relaxation's first steps, and DFT finished it. No distortion of lower symmetry was looked for, except any that an order of spins or orbitals brings, so the crystal may be unstable against one.", "The hull is built from a list of measured and predicted phases of these elements, in the same method. Most of those were relaxed by a learned potential and then loosely by DFT, which in a few left the potential's cell as it was.", "In our tests the cohesive energies of 22 transition metals missed by 0.4 eV per atom on average, and a compound carries its elements' errors in proportion.", "A label such as Se1 counts that element's sites, in the structure's order.", "Our list of phases has no other structure of this formula, so none was compared.", "r²SCAN can choose the wrong magnetic order, or give one to a crystal that really has none."], "caution": "Some of these results are doubtful; see the notes after them.", "values": {"formation_energy_eV_per_atom": -1.101, "energy_above_hull_meV_per_atom": 78, "cohesive_energy_eV_per_atom": 3.72, "band_gap_eV": 0.43, "gap_is_direct": false, "least_direct_gap_eV": 0.56, "density_g_per_cm3": 5.9, "volume_Å3_per_atom": 22.7, "magnetic_order": "ferromagnetic", "kind_of_order_is_decided_in_this_method": false, "net_moment_μB_per_formula_unit": 3.0, "dimensions_of_bonding": 3, "is_polar": false, "nearest_neighbours_Å": {"Cr–Se": 2.51, "Ag–Se": 2.59, "Sr–Se": 3.14}, "neighbours": {"Ag": "4 Se (1 at 2.59, 2 at 2.67 and 1 at 2.87 Å), 2 Ag at 2.76 Å and 2 Cr at 3.22 Å [AgSe₄ tetrahedron, uneven bonds, angles 97 to 120°]", "Sr": "8 Se at 3.14 to 3.52 Å and 1 Ag at 3.49 Å", "Cr": "6 Se at 2.51 to 2.74 Å and 2 Ag at 3.22 Å [CrSe₆ octahedron, angles 81 to 103°]", "Se1": "1 Ag at 2.59 Å, 2 Cr at 2.66 Å and 3 Sr (2 at 3.25 and 1 at 3.51 Å)", "Se2": "3 Cr (1 at 2.51 and 2 at 2.60 Å) and 2 Sr at 3.14 Å", "Se3": "3 Ag (2 at 2.67 and 1 at 2.87 Å), 1 Cr at 2.74 Å and 3 Sr (2 at 3.18 and 1 at 3.52 Å)"}, "shortest_distances_of_other_pairs_Å": {"Cr–Cr": 3.8, "Sr–Cr": 3.9, "Sr–Sr": 3.99}, "lowest_mixture_of_other_formulas": [{"formula": "AgCrSe2", "space_group": "R3m", "share_of_atoms": 0.667, "formation_energy_eV_per_atom": -0.58, "structure_is_from": "the Materials Project"}, {"formula": "SrSe", "space_group": "Fm-3m", "share_of_atoms": 0.333, "formation_energy_eV_per_atom": -2.376, "structure_is_from": "the Materials Project"}], "energy_above_that_mixture_meV_per_atom": 78}, "structure": {"cell": {"a": 7.674, "b": 3.991, "c": 9.308, "beta": 107.11}, "sites": [["Ag", "2e", 0.089, 0.25, 0.0967], ["Sr", "2e", 0.2301, 0.25, 0.7726], ["Cr", "2e", 0.6736, 0.25, 0.6487], ["Se", "2e", 0.1087, 0.25, 0.3789], ["Se", "2e", 0.5493, 0.25, 0.3678], ["Se", "2e", 0.7037, 0.25, 0.9499]], "relaxed_in": "r²SCAN", "before_relaxation": {"source": "a calculated one from the Open Quantum Materials Database", "space_group": "P2_1/m", "cell": {"a": 7.592, "b": 3.998, "c": 9.436, "beta": 107.5}, "sites": [["Ag", "2e", 0.0913, 0.25, 0.1011], ["Sr", "2e", 0.2347, 0.25, 0.7776], ["Cr", "2e", 0.6756, 0.25, 0.6488], ["Se", "2e", 0.1057, 0.25, 0.3796], ["Se", "2e", 0.5495, 0.25, 0.3713], ["Se", "2e", 0.6982, 0.25, 0.9471]]}}, "notes_on_the_results": {"notes": ["Another state ties with parallel spins, which are shown by convention.", "Through its 4 Se, Ag shares edges with 2 Ag, 3 Sr and 2 Cr, and corners with 2 Ag (Ag–Se–Ag 97°), 6 Sr and 1 Cr. Through its 8 Se, Sr shares faces with 2 Sr and 1 Cr, edges with 3 Ag, 4 Sr and 3 Cr, and corners with 6 Ag and 6 Cr. Through its 6 Se, Cr shares a face with 1 Sr, edges with 2 Ag, 3 Sr and 4 Cr, and corners with 1 Ag and 6 Sr.", "The formation energy is relative to fcc Ag, fcc Sr (ferromagnetic in r²SCAN, unlike the real metal; the moments lower that metal by about 8 meV per Sr atom), antiferromagnetic bcc Cr and trigonal Se.", "The magnetic order is undecided, since the lowest states are too close to rank with confidence.", "The gap depends on the order: in r²SCAN and on the same k-points, another state, with opposed spins and no net moment, has a gap that is 0.10 eV wider.", "The band gap is indirect, from Γ to a point near k = (0.49, 0.29, 0.03). Both edges of the gap belong to the majority spin. The least direct gap within one spin lies at Γ. Here k is in the reciprocal axes of the conventional cell.", "Without a U, the gap in r²SCAN of a compound with moments on an open d shell can be several times too narrow."]}, "run_times": {"relaxation_and_ground_state": ["The learned potential PET-OMat, first guess at the structure, which DFT may not use (12 atoms): 10 s on 4 vCPUs (AMD EPYC).", "r²SCAN single point, 7 runs (12 atoms): from 21 s (72 k-points, light settings) to 39 s (72 k-points, spin-polarised, light settings) on 4 vCPUs (AMD EPYC), summing to 3.3 min.", "r²SCAN single point, 14 runs (spin-polarised): from 12 s (12 atoms, 96 k-points, light settings) to 58 s (48 atoms, 24 k-points, light settings) on 16 vCPUs (AMD EPYC), summing to 5.0 min.", "r²SCAN relaxation (12 atoms, 72 k-points, spin-polarised, 6 steps): 22 s on 16 vCPUs (AMD EPYC).", "r²SCAN single point with band energies, 3 runs (12 atoms, 160 k-points, spin-polarised): from 17 s (bands at 15 k-points) to 26 s (bands at 158 k-points) on 16 vCPUs (AMD EPYC), summing to 63 s.", "Together these used 2.0 vCPU-hours."]}}